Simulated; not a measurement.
{"material": "amorphous SiO₂/largely crystalline HfO₂ with an oxide layer of Ho", "family": "dipole layers between amorphous silica and largely crystalline hafnia", "design": {"dopant": "Ho", "codopant": null, "share": 50}, "added_cations_1e14_per_cm2": {"Ho": 7.26}, "method": "Learned potentials made this structure. NEP89 quenched the two films, and PET-MAD relaxed them, and then, with every mass set to 25 u, melted the middle of the stack at 5000 K, held it at 3200 K for 4.5 ps, cooled it to 1400 K in 9 ps and then to 100 K, and relaxed it. r²SCAN in our DFT code at 500 eV (PAW, Γ point, dipole correction) then relaxed it for up to 12 steps, towards 0.12 eV/Å. Atoms tagged 0 stayed where the potentials put them, and those tagged 2 moved as one body. The undoped stacks' and crystalline oxides' values were calculated beforehand in our DFT code, with the same PAW files. A threshold shift is the vacuum step of a blank, which is the same stack with a layer of HfO₂, less this stack's. The learned potential is poor for open 4f shells, so it melted Y in place of Ho, and only the DFT relaxation tells the two apart. There Ho is trivalent, with its 4f electrons held in the core, so their levels are left out of the gap.", "check_against_measurements": "This method missed its check: for six elements, differences between mean shifts were 0.32 V off, where 0.25 was allowed and predicting no change gives 0.44. That supports a large change's direction, and not its size. The other quantities are unchecked. No measured shift was compared for Ho.", "limits": "There is no silicon channel, gate metal or fixed charge, and the layer was put at the interface by hand. The potentials have no explicit long-range electrostatics. PET-MAD's energies favour large dipoles more than r²SCAN's do, so it probably exaggerates differences between layers. The slab's free faces can set its gap. The melt's height is fixed by an assumed volume for each oxide, which the added thickness mostly repeats.", "note": "This is one small glass. Its step scatters from glass to glass by 0.6 to 1.2 V, depending on the layer, so only the mean of many is a prediction. A state's shares are as our DFT code divides it among the atoms, and another division would give other shares.", "caution": "Some of these results are doubtful; see the notes after them.", "zero_of_the_shifts": "The blank only adds HfO₂ to HfO₂, which should shift nothing, yet its vacuum step lies 0.26 ± 0.05 V from that of the stack with no layer, for an unknown cause. So the zero of these shifts is unsure by about that much, and those from the blank were mostly more negative than the measured ones.", "threshold_shift_of_all_cells_V": {"mean": -0.288, "standard_error": 0.065, "cells": 128, "mean_from_the_stack_with_no_layer": -0.023}, "r2SCAN": {"vacuum_step_hafnia_less_silica_eV": -1.338, "slab_gap_eV": 3.893, "highest_filled_state_shares": {"Si": 0.0, "O": 0.96, "Hf": 0.03, "Ho": 0.01}, "lowest_empty_state_shares": {"Si": 0.0, "O": 0.44, "Hf": 0.55, "Ho": 0.01}, "threshold_shift_V": -0.035, "largest_force_left_eV_per_angstrom": 0.073, "dopants": {"Ho": {"effective_coordination_number": 5.36, "oxygen_bond_angstrom": 2.249, "share_of_its_oxygens_on_Si": 0.39, "share_of_its_oxygens_on_Hf": 0.76}}, "Si_O_Si_bridges": 42, "oxygens_on_one_Si": 12, "O_O_bonds": 0}, "structure_from_the_learned_potentials": {"cell_angstrom": [10.5, 10.5, 29.0], "elements": "Si Si Si O Si O Si O O O O Si Si Si Si O O Si O Si Si O O Si O Si O O Si O O Si O Si O Si Si O Si Si Si O O O O O O O O Si O O O O Si O O O O O O O O O O O O O O O O O O Hf Hf O O O O O O O O O Hf O O O O O O O O Hf O O O Hf O Hf O O Hf O Hf Hf Hf O O O Hf O O Hf Hf O O Hf O O Hf Hf O O O Hf Hf O O Hf Hf O Hf O O O O Hf Hf O O Hf O O Ho O Ho O Ho Ho O O O O O Ho O Ho O Ho O Ho O O", "tags": "10111100011101110101110110100110100001000111000001010100100100000101011121111211211122212221211122121122112222222211222211212111121121211212122111111111111111111111", "positions_angstrom": [[2.724, 7.06, 11.318], [4.583, 10.281, 6.231], [5.474, 6.241, 11.13], [0.957, 0.414, 11.043], [9.917, 10.39, 10.889], [8.182, 3.807, 10.215], [7.96, 3.932, 8.616], [3.571, 0.845, 5.473], [2.392, 4.998, 7.735], [0.091, 5.742, 14.564], [5.812, 6.95, 9.732], [8.257, 6.509, 12.081], [2.43, 1.911, 5.99], [2.425, 10.284, 11.132], [4.546, 3.17, 10.579], [3.216, 0.516, 9.947], [4.439, 0.126, 7.833], [9.285, 6.644, 14.756], [9.932, 1.533, 7.489], [8.531, 3.544, 11.768], [5.967, 2.116, 12.977], [10.466, 8.971, 20.066], [4.771, 2.489, 9.011], [9.646, 9.536, 15.871], [5.284, 4.659, 10.879], [3.667, 1.329, 8.635], [3.07, 6.358, 9.886], [2.744, 3.464, 5.561], [8.448, 7.494, 6.787], [4.275, 5.99, 15.461], [3.207, 0.044, 12.541], [3.612, 7.319, 6.518], [1.918, 6.2, 12.4], [7.721, 10.218, 6.049], [0.664, 5.128, 5.869], [2.115, 6.365, 8.566], [6.062, 6.389, 8.256], [7.586, 2.494, 12.649], [2.249, 4.91, 6.11], [8.604, 1.15, 8.342], [9.87, 1.815, 5.885], [4.292, 7.098, 11.929], [10.148, 8.914, 10.242], [8.861, 6.745, 10.593], [9.361, 3.34, 5.548], [0.924, 1.578, 5.42], [7.606, 2.42, 8.158], [9.434, 7.773, 8.065], [8.337, 8.736, 5.747], [9.898, 7.494, 9.571], [4.711, 6.505, 7.396], [8.503, 10.191, 14.919], [7.852, 10.403, 7.662], [5.368, 2.09, 11.474], [9.651, 4.77, 6.291], [9.295, 4.494, 7.864], [0.691, 6.534, 9.355], [6.132, 10.405, 5.704], [3.072, 6.178, 5.461], [8.36, 4.967, 12.498], [4.128, 8.732, 5.931], [7.008, 7.414, 7.481], [8.808, 6.131, 5.957], [6.715, 4.896, 8.246], [2.352, 7.602, 7.527], [0.502, 10.226, 15.286], [8.712, 0.802, 5.306], [2.383, 8.632, 11.058], [2.51, 1.845, 7.617], [9.063, 0.814, 9.84], [6.652, 6.805, 12.113], [10.02, 3.044, 12.07], [8.843, 1.726, 23.621], [2.053, 10.053, 19.883], [5.66, 10.399, 19.26], [4.95, 8.715, 20.141], [3.003, 8.757, 14.424], [8.813, 3.476, 21.666], [2.224, 4.256, 14.765], [9.729, 1.73, 19.957], [1.158, 8.712, 23.694], [7.509, 9.358, 19.564], [4.088, 3.071, 18.046], [2.215, 5.466, 19.396], [4.967, 5.214, 22.151], [8.846, 8.718, 23.63], [8.81, 10.465, 21.674], [3.68, 0.004, 18.659], [6.087, 3.467, 21.854], [3.597, 1.718, 23.633], [8.816, 6.976, 21.665], [7.695, 2.711, 18.196], [0.843, 6.97, 21.865], [2.909, 3.694, 19.647], [9.58, 4.376, 17.591], [10.189, 5.174, 20.106], [3.599, 8.709, 23.621], [7.557, 6.967, 23.247], [2.27, 1.808, 19.833], [10.223, 5.222, 22.152], [7.272, 2.071, 15.444], [6.114, 0.11, 17.381], [7.552, 3.472, 23.247], [3.564, 6.947, 21.673], [7.474, 7.124, 19.592], [2.509, 1.413, 17.714], [10.223, 8.717, 22.164], [3.558, 10.471, 21.676], [3.558, 3.458, 21.667], [3.597, 5.205, 23.627], [10.224, 1.719, 22.159], [1.156, 1.72, 23.689], [1.154, 5.22, 23.685], [7.554, 10.469, 23.255], [6.676, 0.159, 15.526], [5.935, 7.046, 18.295], [0.835, 3.469, 21.868], [2.308, 10.465, 23.264], [6.408, 8.715, 23.678], [0.836, 10.467, 21.881], [5.966, 3.588, 18.866], [8.029, 3.677, 16.341], [6.402, 5.218, 23.676], [5.183, 3.167, 13.888], [8.844, 5.226, 23.618], [9.07, 3.677, 19.48], [2.236, 0.251, 14.416], [1.271, 1.758, 13.619], [5.842, 0.575, 13.614], [2.306, 6.961, 23.258], [9.282, 10.339, 19.277], [1.027, 0.194, 18.301], [4.966, 1.719, 22.157], [5.547, 1.804, 19.974], [6.404, 1.724, 23.68], [3.226, 1.251, 15.799], [9.195, 9.985, 17.339], [4.975, 8.713, 22.154], [0.657, 4.338, 16.204], [6.082, 10.468, 21.87], [1.63, 3.205, 17.528], [2.307, 3.465, 23.256], [6.089, 6.964, 21.856], [4.728, 4.865, 19.973], [0.524, 6.798, 18.788], [8.061, 5.767, 15.435], [1.58, 3.74, 12.624], [9.237, 10.439, 12.303], [9.544, 1.466, 13.799], [4.828, 8.988, 13.288], [1.366, 6.161, 16.799], [9.717, 3.2, 15.268], [8.887, 7.158, 18.419], [8.868, 7.33, 13.318], [9.668, 7.929, 15.695], [6.144, 6.734, 16.175], [6.129, 4.408, 16.904], [3.915, 6.925, 19.365], [2.242, 8.222, 19.198], [2.268, 6.644, 14.806], [3.03, 3.333, 11.074], [4.211, 3.764, 15.682], [6.002, 8.711, 15.055], [7.396, 4.928, 19.639]]}, "structure_after_r2SCAN": {"cell_angstrom": [10.5, 10.5, 29.0], "elements": "Si Si Si O Si O Si O O O O Si Si Si Si O O Si O Si Si O O Si O Si O O Si O O Si O Si O Si Si O Si Si Si O O O O O O O O Si O O O O Si O O O O O O O O O O O O O O O O O O Hf Hf O O O O O O O O O Hf O O O O O O O O Hf O O O Hf O Hf O O Hf O Hf Hf Hf O O O Hf O O Hf Hf O O Hf O O Hf Hf O O O Hf Hf O O Hf Hf O Hf O O O O Hf Hf O O Hf O O Ho O Ho O Ho Ho O O O O O Ho O Ho O Ho O Ho O O", "tags": "10111100011101110101110110100110100001000111000001010100100100000101011121111211211122212221211122121122112222222211222211212111121121211212122111111111111111111111", "positions_angstrom": [[2.842, 7.06, 11.283], [4.583, 10.281, 6.231], [5.586, 6.212, 11.14], [1.003, 0.343, 11.111], [9.952, 10.374, 10.88], [8.261, 3.811, 10.194], [7.96, 3.932, 8.616], [3.571, 0.845, 5.473], [2.392, 4.998, 7.735], [0.45, 5.683, 14.42], [5.882, 6.944, 9.746], [8.383, 6.436, 12.061], [2.43, 1.911, 5.99], [2.487, 10.246, 11.115], [4.607, 3.161, 10.582], [3.196, 0.513, 9.915], [4.439, 0.126, 7.833], [9.651, 6.589, 14.626], [9.932, 1.533, 7.489], [8.701, 3.491, 11.709], [6.182, 2.082, 12.892], [10.951, 8.976, 19.882], [4.771, 2.489, 9.011], [10.011, 9.456, 15.735], [5.369, 4.643, 10.88], [3.667, 1.329, 8.635], [3.119, 6.352, 9.847], [2.744, 3.464, 5.561], [8.448, 7.494, 6.787], [4.611, 5.986, 15.359], [3.399, -0.006, 12.441], [3.612, 7.319, 6.518], [2.087, 6.204, 12.391], [7.721, 10.218, 6.049], [0.664, 5.128, 5.869], [2.115, 6.365, 8.566], [6.062, 6.389, 8.256], [7.773, 2.406, 12.519], [2.249, 4.91, 6.11], [8.604, 1.15, 8.342], [9.87, 1.815, 5.885], [4.414, 7.118, 11.89], [10.163, 8.898, 10.237], [8.88, 6.699, 10.546], [9.361, 3.34, 5.548], [0.924, 1.578, 5.42], [7.606, 2.42, 8.158], [9.434, 7.773, 8.065], [8.337, 8.736, 5.747], [9.913, 7.486, 9.559], [4.711, 6.505, 7.396], [8.818, 10.016, 14.804], [7.852, 10.403, 7.662], [5.465, 2.082, 11.443], [9.651, 4.77, 6.291], [9.295, 4.494, 7.864], [0.701, 6.523, 9.348], [6.132, 10.405, 5.704], [3.072, 6.178, 5.461], [8.521, 4.898, 12.48], [4.128, 8.732, 5.931], [7.008, 7.414, 7.481], [8.808, 6.131, 5.957], [6.715, 4.896, 8.246], [2.352, 7.602, 7.527], [0.805, 10.222, 15.128], [8.712, 0.802, 5.306], [2.444, 8.605, 11.005], [2.51, 1.845, 7.617], [9.117, 0.807, 9.819], [6.772, 6.72, 12.147], [10.192, 3.001, 11.996], [9.338, 1.74, 23.423], [2.531, 10.064, 19.71], [6.118, 10.417, 19.08], [5.424, 8.718, 19.941], [3.308, 8.771, 14.37], [9.308, 3.49, 21.469], [2.586, 4.264, 14.668], [10.198, 1.75, 19.77], [1.653, 8.726, 23.497], [7.965, 9.366, 19.386], [4.522, 3.065, 17.885], [2.688, 5.515, 19.226], [5.462, 5.228, 21.953], [9.341, 8.732, 23.433], [9.305, 10.479, 21.477], [4.137, 0.038, 18.484], [6.582, 3.481, 21.657], [4.092, 1.732, 23.435], [9.31, 6.99, 21.468], [8.12, 2.693, 18.031], [1.338, 6.984, 21.668], [3.346, 3.726, 19.474], [9.951, 4.371, 17.41], [10.679, 5.164, 19.905], [4.093, 8.723, 23.423], [8.052, 6.981, 23.049], [2.735, 1.822, 19.692], [10.718, 5.236, 21.954], [7.842, 1.946, 15.23], [6.548, 0.144, 17.207], [8.046, 3.486, 23.049], [4.059, 6.961, 21.475], [7.93, 7.143, 19.386], [2.944, 1.442, 17.574], [10.718, 8.731, 21.966], [4.052, 10.485, 21.478], [4.053, 3.472, 21.469], [4.091, 5.219, 23.429], [10.718, 1.733, 21.961], [1.651, 1.734, 23.492], [1.648, 5.234, 23.487], [8.049, 10.483, 23.057], [7.024, 0.088, 15.34], [6.389, 7.038, 18.081], [1.33, 3.483, 21.671], [2.802, 10.479, 23.067], [6.902, 8.729, 23.481], [1.331, 10.481, 21.683], [6.409, 3.599, 18.674], [8.436, 3.622, 16.161], [6.897, 5.232, 23.478], [5.553, 3.158, 13.882], [9.338, 5.24, 23.42], [9.511, 3.695, 19.3], [2.53, 0.289, 14.31], [1.518, 1.768, 13.538], [6.044, 0.548, 13.531], [2.801, 6.975, 23.06], [9.749, 10.349, 19.122], [1.476, 0.215, 18.148], [5.461, 1.733, 21.959], [6.009, 1.814, 19.794], [6.899, 1.738, 23.482], [3.56, 1.32, 15.643], [9.639, 9.923, 17.209], [5.469, 8.727, 21.956], [1.051, 4.343, 16.105], [6.577, 10.482, 21.673], [2.071, 3.261, 17.449], [2.802, 3.479, 23.058], [6.584, 6.978, 21.658], [5.184, 4.881, 19.779], [1.01, 6.843, 18.664], [8.433, 5.732, 15.32], [1.682, 3.783, 12.646], [9.239, 10.452, 12.271], [9.793, 1.426, 13.748], [5.062, 8.975, 13.202], [1.73, 6.182, 16.668], [10.15, 3.215, 15.107], [9.368, 7.156, 18.264], [9.12, 7.264, 13.22], [10.122, 7.857, 15.544], [6.504, 6.689, 15.979], [6.53, 4.368, 16.714], [4.393, 6.942, 19.183], [2.734, 8.246, 18.991], [2.616, 6.648, 14.71], [3.113, 3.345, 11.112], [4.53, 3.78, 15.595], [6.298, 8.669, 14.912], [7.844, 4.937, 19.465]]}, "notes_on_the_results": {"known_limit": "Where our DFT code holds a lanthanide's 4f shell in the core, it uses pslibrary's PAW files with an added f projector. That projector was set by agreement with VASP, so a repeat in VASP isn't wholly independent. "}, "run_times": ["melt and quench of 2 cells with the learned potential PET-MAD, 64 runs (164 atoms): 2,412 to 5,199 s each on 4 vCPUs (AMD EPYC, Intel Xeon).", "r²SCAN relaxation in our DFT code, 128 runs (164 atoms): 117 to 1,041 s each on 16 vCPUs (AMD EPYC, Intel Xeon).", "HSE06 single point in our DFT code, 4 runs (164 atoms): 493 to 879 s each on 16 vCPUs (AMD EPYC, Intel Xeon)."]}